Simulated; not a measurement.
{"formula": "Cu2PtBr5", "space_group": "P1", "property": "band gap", "method": {"name": "HSE06, without phonons or spin–orbit coupling", "program": "dft", "known_error": "We have no test on such magnets, and in our tests on 44 magnetic insulators of 3d metals HSE06 missed the measured gap by 0.7 eV on average."}, "notes": ["Whether the gap is direct is judged in the zone of the magnetic cell, which is twice as large as the crystal's primitive cell and folds its bands.", "HSE06 with spin–orbit coupling isn't set up here for magnets.", "Spin–orbit coupling, which is left out, may change this gap.", "The remaining notes are on the crystal's structure and ground state.", "r²SCAN binds monovalent Cu in halides too weakly against divalent Cu and the metal, by 0.3 to 0.5 eV for each Cu atom in our tests against measurement. So it makes the real CuCl, CuBr and CuI unstable, and halides with less Cu too stable.", "r²SCAN+rVV10 can choose the wrong magnetic order, or give one to a crystal that really has none."], "caution": "The crystal's structure or ground state is in some doubt; see the notes after the results.", "values": {"band_gap_eV": 0.85, "gap_type": "indirect", "least_direct_gap_eV": 0.96, "band_gap_with_spin_orbit_eV": null, "sizes_of_the_largest_moments_within_atomic_spheres_μB": {"Pt": 0.3}}, "structure": {"cell": {"a": 6.065, "b": 6.561, "c": 6.507, "alpha": 76.51, "beta": 62.06, "gamma": 60.46}, "sites": [["Cu", "1a", 0, 0, 0], ["Cu", "1a", 0.0038, 0.6663, 0.3166], ["Pt", "1a", 0.5059, 0.6813, 0.9942], ["Br", "1a", -0.0271, 0.659, -0.0308], ["Br", "1a", 0.2044, 1.065, 0.1995], ["Br", "1a", 0.4196, 0.4687, 0.3704], ["Br", "1a", 0.5665, 0.8924, 0.6156], ["Br", "1a", 0.7687, 0.3069, 0.7858]], "relaxed_in": "r²SCAN+rVV10", "starting_structure": "a calculated one from the Alexandria database"}, "ground_state": {"method": "r²SCAN+rVV10", "program": "dft", "energy_above_hull_meV_per_atom": 67, "band_gap_eV": 0.17, "magnetic_order": "antiferromagnetic"}, "notes_on_the_results": {"notes": ["The remaining notes are on the crystal's structure and ground state.", "The crystal's relaxation moved far from the starting structure."]}, "run_times": {"this_property": ["HSE06 single point with band energies, 3 runs (16 atoms, 24 k-points, spin-polarised): from 2.1 min (bands at 7 k-points) to 2.5 min (bands at 8 k-points) on 16 vCPUs (Intel Xeon), summing to 7.0 min.", "PBEsol+U single point, 6 runs (16 atoms, 8 k-points, spin-polarised): 10 to 16 s each on 4 vCPUs (Intel Xeon), summing to 81 s.", "PBEsol+U search for the lowest filling of the orbitals (16 atoms, 8 k-points, spin-polarised, light settings): 27 s on 4 vCPUs (Intel Xeon).", "Together these used 2.0 vCPU-hours."]}}